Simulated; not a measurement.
{"formula": "In2WO6", "space_group": "P2_12_12_1", "property": "effective masses", "method": {"name": "r²SCAN without spin–orbit coupling or phonons, as the bare bands' conductivity masses, averaged over each edge's carriers at 300 K", "program": "The DFT code and BoltzTraP2 26.3.1", "known_error": "We have no test on bands as narrow as its holes', whose masses depend strongly on the functional, and whose real carriers often hop as small polarons, while in our tests the electrons' masses of 12 semiconductors were 8% off HSE06's."}, "notes": ["A carrier's mass is the harmonic mean over directions.", "The distance to the next band is the least at one k-point, among the states within 0.1 eV of the edge.", "Spin–orbit coupling on its heavy atoms can change the masses markedly.", "The remaining notes are on the crystal's structure and ground state.", "In a wide-gap oxide of Ti, V, Nb, Ta, Mo or W, the gap in r²SCAN is typically 0 to 15% below the measured edge of absorption, by our tests."], "values": {"electron_mass_mₑ": 2.6, "electron_masses_by_direction_mₑ": {"along b": 1.9, "along a": 2.1, "along c": 5.9}, "electron_density_of_states_mass_mₑ": 2.4, "effective_density_of_conduction_states_at_300_K_per_cm3": 9.1e+19, "conduction_bottom_at": "Γ", "distance_to_the_next_conduction_band_eV": 0.0, "hole_mass_mₑ": 7.6, "hole_masses_by_direction_mₑ": {"along a": 4.6, "along b": 7.9, "along c": 21}, "hole_density_of_states_mass_mₑ": 11, "effective_density_of_valence_states_at_300_K_per_cm3": 8.7e+20, "valence_top_at": "Γ", "distance_to_the_next_valence_band_eV": 0.0}, "structure": {"cell": {"a": 4.83, "b": 8.922, "c": 20.536}, "sites": [["In", "4a", -0.001, 0.1873, 0.2004], ["In", "4a", 0.002, 0.2103, 0.9334], ["In", "4a", 0.0058, 0.6435, 0.8286], ["In", "4a", 0.0035, 0.629, 0.0617], ["W", "4a", 0.0063, 0.9962, 0.8118], ["W", "4a", 0.0055, 0.9942, 0.0605], ["O", "4a", 0.21, 0.3326, 0.4061], ["O", "4a", 0.2177, 0.64, 0.3914], ["O", "4a", 0.2165, 0.347, 0.6447], ["O", "4a", 0.2283, 0.5225, 0.5135], ["O", "4a", 0.2235, 0.6545, 0.6528], ["O", "4a", 0.2231, 0.4893, 0.7645], ["O", "4a", 0.2269, 0.1388, 0.7652], ["O", "4a", 0.225, 0.0176, 0.1378], ["O", "4a", 0.2284, 0.8323, 0.7821], ["O", "4a", 0.2303, 0.0212, 0.8882], ["O", "4a", 0.2241, 0.1483, 0.0192], ["O", "4a", 0.229, 0.8424, 0.0244]], "relaxed_in": "r²SCAN", "starting_structure": "a calculated one from the Materials Project"}, "ground_state": {"method": "r²SCAN", "program": "dft", "energy_above_hull_meV_per_atom": 8, "magnetic_order": "none"}, "notes_on_the_results": {"notes": ["The remaining notes are on the crystal's structure and ground state.", "The crystal lies 8 meV per atom above another structure of this formula, one built by analogy with a form of Fe₂WO₆, in space group Pbcn."]}, "run_times": {"this_property": ["r²SCAN single point with band energies, 6 runs (72 atoms, 12 k-points): from 19 s (bands at 1 k-point) to 8.8 min (bands at 320 k-points) on 16 vCPUs (AMD EPYC), summing to 24 min.", "BoltzTraP2, band interpolation and Boltzmann transport (72 atoms, 32 bands, 222 irreducible k-points): 5 s on 4 vCPUs (AMD EPYC).", "Together these used 6.4 vCPU-hours."]}}